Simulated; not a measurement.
{"formula": "CaMn(SO4)2", "space_group": "C2/m", "property": "effective masses", "method": {"name": "r²SCAN+U without spin–orbit coupling or phonons, as the bare bands' conductivity masses, averaged over each edge's carriers at 300 K", "program": "The DFT code and BoltzTraP2 26.3.1"}, "notes": ["A carrier's mass is the harmonic mean over directions.", "The distance to the next band is the least at one k-point, among the states within 0.1 eV of the edge.", "The masses are averaged over magnetic domains.", "The moments are held in their order, which a real crystal may have lost at 300 K. Another order, even of nearly the same energy, can halve or double a heavy mass.", "These masses can depend strongly on the U, and with the same U two codes differed by a quarter in one of our tests. Real carriers in such a crystal may hop as small polarons, which are left out.", "The remaining notes are on the crystal's structure and ground state.", "In our tests on oxides of divalent Mn or Ni, the gap in r²SCAN with a U was mostly too narrow, by up to 1.8 eV.", "r²SCAN+U can choose the wrong magnetic order, or give one to a crystal that really has none."], "caution": "Some of these results are doubtful; see the notes after them.", "values": {"electron_mass_mₑ": 7.1, "electron_masses_by_direction_mₑ": {"at 15° from [10−1]": 6.6, "at 22° from [101]": 7.0, "along b": 7.7}, "electron_density_of_states_mass_mₑ": 4.9, "effective_density_of_conduction_states_at_300_K_per_cm3": 2.8e+20, "distance_to_the_next_conduction_band_of_its_spin_eV": 0.07, "hole_mass_mₑ": 5.7, "hole_masses_by_direction_mₑ": {"along a": 2.9, "along b": 6.7, "along c": 33}, "hole_density_of_states_mass_mₑ": 6.6, "effective_density_of_valence_states_at_300_K_per_cm3": 4.3e+20, "distance_to_the_next_valence_band_of_its_spin_eV": 0.28}, "structure": {"cell": {"a": 8.132, "b": 5.306, "c": 7.2, "beta": 91.75}, "sites": [["Ca", "2a", 0, 0, 0], ["Mn", "2c", 0, 0, 0.5], ["S", "4i", 0.362, 0, 0.7372], ["O", "4i", 0.2527, 0, 0.5727], ["O", "4i", 0.2753, 0, 0.9131], ["O", "8j", 0.0311, 0.2706, 0.2666]], "relaxed_in": "r²SCAN+U (U = 1.7 eV on Mn)", "starting_structure": "a calculated one, made by putting other elements into a structure from the Materials Project or the Crystallography Open Database and relaxing it with the learned potential PET-OMat"}, "ground_state": {"method": "r²SCAN+U", "program": "dft", "energy_above_hull_meV_per_atom": 18, "magnetic_order": "antiferromagnetic"}, "notes_on_the_results": {"notes": ["The magnetic cell is twice as large as the crystal's primitive cell. That folds the bands, so the next band can be the same one, brought from another wavevector."], "on_the_method": {"known_error": "We have no test on magnets or on bands as narrow as its electrons' and holes', whose masses depend strongly on the functional and the U, and whose real carriers often hop as small polarons."}}, "run_times": {"this_property": ["r²SCAN+U single point with band energies, 5 runs (24 atoms, 150 k-points, spin-polarised): from 23 s (bands at 20 k-points) to 96 s (bands at 320 k-points) on 16 vCPUs (AMD EPYC), summing to 5.2 min.", "BoltzTraP2, band interpolation and Boltzmann transport (24 atoms, 12 bands, 374 irreducible k-points): 11 s on 4 vCPUs (AMD EPYC).", "Together these used 85 vCPU-minutes."]}}